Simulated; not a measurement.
{"title": "Selective deposition: the packing of a layer of aniline on hydroxylated hexagonal La₂O₃(0001), with 10.0 OH per nm²", "series": [{"series": "Selective deposition: a layer of aniline on each surface", "what_changes": "the surface"}, {"series": "Selective deposition: a layer of each inhibitor on hydroxylated hexagonal La₂O₃(0001), with 10.0 OH per nm²", "what_changes": "the inhibitor"}], "layer": "a layer of C₆H₆N from aniline, held by N–La bonds, in place of some of the face's OH", "equation": "aniline + OH* → C₆H₆N* + H₂O", "notation": "A star marks what is bound to the surface.", "method": {"slab": "The slab was cut from the bulk crystal, with 2 layers of five planes, of which the lowest is held. Water was split on it, at places that were sought with the learned potential PET-MAD and ranked in r²SCAN+rVV10. Its top layer is an oxyhydroxide, with one OH in twelve buried. Its back is bare and relaxed. For this record DFT relaxed all but the 45 held atoms of the slab's 108 (La₃₆H₁₂O₆₀), in a periodic cell of 11.79 by 11.79 Å at 120° (1.20 nm²) that is 32.5 Å high.", "dft": "Plane-wave PAW DFT, with a cutoff of 540 eV (around which the plane waves fade out), the Γ point alone, Gaussian smearing of 0.01 eV and a dipole correction. Each gas is one molecule in a box, at the same cutoff. Structures were converged on r²SCAN+rVV10's own forces, nearly always to 0.04 eV/Å, and to 0.1 unless a doubt says otherwise, by our optimiser, in which a learned potential only chooses the next point. Each energy is then a single point with a search for lower electronic states, magnetic ones included. The values in HSE06-D3(BJ), optB88-vdW, rev-vdW-DF2 and ωB97M-V are such single points on r²SCAN+rVV10's structures, and not those methods' own minima or saddles.", "form": "Its form is the product of a first reaction on the clean face: condensation of its N–H with the face's O–H group.", "search": "Molecules were added one at a time, from 405 starts in all, which the potential PET-MAD (PET-MAD-S 1.6, learned from r²SCAN without spin), with D3(BJ) added, relaxed and ranked. In that search each took the lowest site that was left, and the earlier ones kept theirs, though DFT may have preferred other sites at each coverage. The best were also annealed from 450 K with a second learned potential. At each listed coverage DFT took a few steps from the best few of each search, and relaxed the lowest. A lower packing may exist."}, "known_errors": ["This method's transition states missed our check against measurements: r²SCAN+rVV10 put 18 of 19, mostly of small molecules on silicon and metals, lower against the gas than experiments do, and was off by 0.38 eV on average (76% of their mean size, or 3.7 decades in a rate at 250 °C), and rev-vdW-DF2 by 0.30 eV (59%). A second check judged r²SCAN+rVV10's mean errors by pass marks that we fixed beforehand. Its measurements are mostly of small molecules, and its desorptions mostly of weakly bound ones, near 200 K. The 55 free-energy barriers to desorption from metals were 22% off, mostly too high, which passes, but is no better than guessing one value for all (rev-vdW-DF2 was 30% off, mostly too low, and misses). Without Au and Ag r²SCAN+rVV10's error is 32%, which would miss. The 31 on bare oxides and graphite were 18% off, which passes (rev-vdW-DF2 was 29% off, and misses). The 20 prefactors of desorption were 1.5 decades off, mostly too high, which only just passes, but is no better than guessing one value for all. The 16 free-energy barriers to a first reaction on metals were 26% off, mostly too low, which misses (rev-vdW-DF2 was 26% off, mostly too low, and misses). The 14 free-energy barriers to a layer's decomposition on metals were 51% off, mostly too high, which misses, and is no better than guessing one value for all (rev-vdW-DF2 was 50% off, and misses). The worst was four times too high, in a perfect layer that left its fragments no free site, and 3 more layers gave no value. The 10 chances that a precursor reacts at a collision were 4.2 decades off, too high in 8, which misses, and is no better than guessing one value for all (rev-vdW-DF2 was 4.0 decades off, too high in 8, and misses). About half of those references are our estimates from the dose that saturates a face, whereas the calculation is for its best site. The 12 chances that H₂ or CH₄ reacts at a collision with a metal were 1.6 decades off, too high in 12, which passes (rev-vdW-DF2 was 1.0 decades off, too high in 10, and passes). The 43 full layers' densities were 27% off, which misses. On metals the outcome was right for 42 of 43 molecules that react on heating, and 18 of 27 that leave whole, which misses. Another 5 of its slowest cases hadn't ended. No rate was checked for a precursor of Mo, Ru or Hf, on a native oxide, or for any precursor on a layer.", "Of 30 random early layers that were searched again, twice as hard and from another seed, 28 (nine on conductors) were compared in r²SCAN+rVV10, as the other two had since been given another form. The full layer's count changed in 10 (36%), by one molecule in seven and by two in three, so its density is rough. At the same coverage the mean energy of adding moved by 0.05 eV on average (4% of its mean size), either way. The first molecule's moved by over 0.1 eV in five, and by 0.69 eV (32%) at most.", "The ending has many forms. This is the lowest that a search found in this cell, and an adsorbate may bring about a lower one.", "Every molecule takes one form, that of the first on the clean face, and counts only if it lies about as close to the face as that. Later reactions, such as further bonds to the face or cross-links, are left out, as are the barriers to adding each molecule. The cell holds a whole number of molecules, so the density comes in steps of 0.83 per nm². A real layer has disorder and gaps that so small a cell can't show.", "Energies are electronic ones, extrapolated to no smearing, with no zero-point, thermal or entropy terms and no spin–orbit coupling. They hold for this slab and coverage, and the slab's size wasn't varied for this case.", "These are calculated steps on ideal slabs, and no forecast of whether or where a film grows, even where the methods agree. A rule that we built on such steps called 22 of 50 published cases of selective deposition rightly (44%), where always saying “no selectivity” gets 25.", "The La₂O₃ slab isn't in its lowest form. The values here count from the slab as it was prepared, unless they say otherwise. We didn't test whether a state has taken a lower form."], "doubts": ["Some of these results are doubtful; see the notes after them."], "coverages": {"about": "An energy of adding is the equation's, for each molecule that was added since the row before, and is negative where that is favourable. Heights are those of each molecule's top atom above the clean face's four highest heavy atoms. The hidden share and the widest opening (a circle's diameter) are of the molecules' van der Waals spheres, seen from straight above. The spacing is the mean distance to the nearest molecule's foot. Charges are Bader's, for each molecule's largest fragment. All but the energies are r²SCAN+rVV10's.", "in_order": [{"molecules": 0, "per_nm2": 0.0, "protons_on_the_face": {"O–H": 12}, "dipole_e_Å": 0.7, "levels_from_the_vacuum_eV": {"highest_filled": -4.61, "lowest_empty": -0.85}}, {"molecules": 1, "per_nm2": 0.8, "energy_of_adding_eV": {"r²SCAN+rVV10": 0.17, "rev-vdW-DF2": 0.25, "optB88-vdW": 0.14, "HSE06-D3(BJ)": -0.07, "ωB97M-V": 0.16}, "bonds_to_the_face": {"N–La": {"for_each_molecule": 2.0, "mean_Å": 2.72}, "C–La": {"for_each_molecule": 1.0, "mean_Å": 3.21}}, "heights_Å": [3.6], "spacing_Å": 11.8, "hidden_share": 0.28, "widest_opening_Å": 7.1, "charge_e": -0.76, "protons_on_the_face": {"O–H": 11}, "dipole_e_Å": 0.46, "levels_from_the_vacuum_eV": {"highest_filled": -4.57, "lowest_empty": -1.21}}, {"molecules": 2, "per_nm2": 1.7, "bonds_to_the_face": {"N–La": {"for_each_molecule": 2.0, "mean_Å": 2.72}, "C–La": {"for_each_molecule": 0.5, "mean_Å": 3.12}}, "heights_Å": [3.6, 4.0], "spacing_Å": 6.5, "hidden_share": 0.55, "widest_opening_Å": 6.5, "charge_e": -0.76, "protons_on_the_face": {"O–H": 10}, "dipole_e_Å": 0.28, "levels_from_the_vacuum_eV": {"highest_filled": -4.67, "lowest_empty": -1.4}}, {"molecules": 3, "per_nm2": 2.5, "bonds_to_the_face": {"N–La": {"for_each_molecule": 2.0, "mean_Å": 2.74}, "C–La": {"for_each_molecule": 0.3, "mean_Å": 3.1}}, "hydrogen_bonds": {"its N–H to the face's O": {"for_each_molecule": 0.3, "mean_Å": 2.11}}, "heights_Å": [3.6, 3.7, 4.6], "spacing_Å": 5.8, "hidden_share": 0.77, "widest_opening_Å": 2.7, "charge_e": -0.75, "protons_on_the_face": {"O–H": 9}, "dipole_e_Å": 0.02, "levels_from_the_vacuum_eV": {"highest_filled": -4.85, "lowest_empty": -1.68}}, {"molecules": 4, "per_nm2": 3.3, "is": "the full layer", "bonds_to_the_face": {"N–La": {"for_each_molecule": 2.0, "mean_Å": 2.72}, "C–La": {"for_each_molecule": 0.2, "mean_Å": 3.1}}, "hydrogen_bonds": {"its N–H to the face's O": {"for_each_molecule": 0.2, "mean_Å": 2.06}}, "heights_Å": [3.7, 3.7, 4.5, 5.1], "spacing_Å": 3.6, "hidden_share": 0.91, "widest_opening_Å": 1.4, "charge_e": -0.74, "protons_on_the_face": {"O–H": 8}, "dipole_e_Å": -0.22, "levels_from_the_vacuum_eV": {"highest_filled": -4.66, "lowest_empty": -1.9}}, {"molecules": 5, "per_nm2": 4.2, "is": "one more than the full layer", "bonds_to_the_face": {"N–La": {"for_each_molecule": 2.4, "mean_Å": 2.75}, "C–La": {"for_each_molecule": 0.4, "mean_Å": 3.03}}, "hydrogen_bonds": {"its N–H to the face's O": {"for_each_molecule": 0.2, "mean_Å": 2.17}}, "heights_Å": [3.7, 4.7, 5.1, 5.3, 5.4], "spacing_Å": 3.4, "hidden_share": 0.94, "widest_opening_Å": 1.2, "charge_e": -0.73, "protons_on_the_face": {"O–H": 7}, "dipole_e_Å": -0.26, "levels_from_the_vacuum_eV": {"highest_filled": -4.45, "lowest_empty": -1.81}}]}, "full_layer": {"criterion": "By our own criterion the layer is full once further molecules would each gain over 0.6 eV less than the first, on average. That includes 0.1 eV, as its first molecule lies deeper than in the separate calculation on the clean face. The rest is the least limit that we use.", "molecules": 4, "per_nm2": 3.3, "count_by_each_method_among_the_listed_coverages": {"r²SCAN+rVV10": 4, "rev-vdW-DF2": 4, "optB88-vdW": 4, "HSE06-D3(BJ)": 4, "ωB97M-V": 4}}, "values": [{"quantity": "the energy of adding the first molecule", "eV": {"r²SCAN+rVV10": 0.17, "rev-vdW-DF2": 0.25, "optB88-vdW": 0.14, "HSE06-D3(BJ)": -0.07, "ωB97M-V": 0.16}, "agreement": "The slab's 5 methods with dispersion disagree on the sign, and span 0.32 eV, or 188% of r²SCAN+rVV10's value."}, {"quantity": "the mean energy of adding a molecule, up to the full layer", "eV": {"r²SCAN+rVV10": 0.36, "rev-vdW-DF2": 0.44, "optB88-vdW": 0.32, "HSE06-D3(BJ)": 0.14, "ωB97M-V": 0.32}, "agreement": "The slab's 5 methods with dispersion agree on the sign, and span 0.30 eV, or 83% of r²SCAN+rVV10's value."}], "structure": {"about": "The full layer as r²SCAN+rVV10 relaxed it, in Å, without the hydrogens on carbon. The vacuum lies along +z.", "cell_in_the_plane": [[11.79, 0.0], [-5.89, 10.21]], "molecules": ["N 2.01 4.12 17.82; C 2.22 3.09 18.69; C 1.41 1.92 18.65; C 1.68 0.82 19.46; C 2.75 0.83 20.34; C 3.54 1.98 20.43; C 3.28 3.08 19.63; H 2.38 4.98 18.23", "N 8.48 6.36 17.71; C 7.76 6.79 18.80; C 8.37 7.33 19.96; C 7.61 7.75 21.04; C 6.22 7.68 21.02; C 5.60 7.15 19.89; C 6.36 6.70 18.81; H 9.46 6.32 17.98", "N 7.60 -0.35 17.74; C 7.96 0.57 18.70; C 9.31 0.81 19.09; C 9.66 1.84 19.95; C 8.70 2.70 20.48; C 7.36 2.44 20.18; C 7.00 1.40 19.34; H 6.59 -0.48 17.88", "N -0.12 6.89 17.72; C 0.26 6.50 18.99; C -0.31 5.36 19.60; C 0.13 4.89 20.83; C 1.14 5.54 21.53; C 1.69 6.69 20.97; C 1.27 7.16 19.73; H 0.14 7.87 17.64"], "atoms_of_the_face_that_they_are_bonded_to": "La 8.10 4.74 15.79; La 2.17 8.09 15.78; La 1.95 1.19 15.68; La 0.01 4.64 16.24; La 5.82 0.85 15.69; La 3.65 4.64 15.77; La -2.05 8.01 15.93"}, "notes_on_the_results": {"doubts": ["At 200 °C, with the inhibitor at 100 Pa and what it gives off at 0.1 Pa, this layer's free energy is about 0.8 eV a cell above that of the clean face, by r²SCAN+rVV10 and a lone molecule's thermal terms. So it would fill only with more of the inhibitor, or less of that gas.", "Its first molecule's energy is +0.17 eV in r²SCAN+rVV10, where the separate calculation of its reactions on the clean face gave +0.62, at another site or in another pose or cell."]}, "run_times": ["search for a layer's packing with the learned potential PET-MAD and D3(BJ), 6 runs (121 to 186 atoms): 382 to 576 s each on 32 vCPUs (AMD EPYC).", "r²SCAN+rVV10 relaxation, with the learned potential PET-MAD choosing the steps, 3 runs (108 to 141 atoms): 24 to 112 s each on 16 vCPUs (AMD EPYC).", "r²SCAN+rVV10 single point, with a search for lower electronic states, 8 runs (108 to 163 atoms): 69 to 326 s each on 16 vCPUs (AMD EPYC, Intel Xeon).", "anneals by molecular dynamics, and relaxations with a learned potential, and not DFT, 5 runs (119 to 163 atoms): 110 to 179 s each on one shared H100.", "r²SCAN+rVV10 start of a relaxation, with the learned potential PET-MAD choosing the steps, 25 runs (119 to 163 atoms): 72 to 808 s each on 16 vCPUs (AMD EPYC, Intel Xeon).", "r²SCAN+rVV10 relaxation of a molecule in the DFT code, with the learned potential PET-MAD choosing the steps, 2 runs (3 to 14 atoms): 10 to 20 s each on 8 vCPUs (AMD EPYC).", "r²SCAN+rVV10 single point of a molecule in the DFT code, with a search for lower electronic states, 2 runs (3 to 14 atoms): 10 to 36 s each on 8 vCPUs (AMD EPYC).", "search for a layer's weakest molecule with the learned potential PET-MAD and D3(BJ) (160 atoms): 93 s on 16 vCPUs (AMD EPYC).", "rev-vdW-DF2 single point, with a search for lower electronic states, 7 runs (108 to 163 atoms): 64 to 288 s each on 16 vCPUs (AMD EPYC, Intel Xeon).", "optB88-vdW single point, with a search for lower electronic states, 7 runs (108 to 163 atoms): 71 to 267 s each on 16 vCPUs (AMD EPYC, Intel Xeon).", "HSE06-D3(BJ) single point, with a search for lower electronic states, 7 runs (108 to 163 atoms): 311 to 904 s each on 16 vCPUs (AMD EPYC, Intel Xeon).", "ωB97M-V single point, with a search for lower electronic states, 7 runs (108 to 163 atoms): 1,008 to 4,372 s each on 16 vCPUs (AMD EPYC, Intel Xeon).", "rev-vdW-DF2 single point of a molecule in the DFT code, with a search for lower electronic states, 2 runs (3 to 14 atoms): 17 to 19 s each on 8 vCPUs (AMD EPYC, Intel Xeon).", "optB88-vdW single point of a molecule in the DFT code, with a search for lower electronic states, 2 runs (3 to 14 atoms): 13 to 20 s each on 8 vCPUs (AMD EPYC).", "HSE06-D3(BJ) single point of a molecule in the DFT code, with a search for lower electronic states, 2 runs (3 to 14 atoms): 13 to 27 s each on 8 vCPUs (AMD EPYC).", "ωB97M-V single point of a molecule in the DFT code, with a search for lower electronic states, 2 runs (3 to 14 atoms): 33 to 63 s each on 8 vCPUs (AMD EPYC)."]}